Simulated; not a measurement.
{"formula": "Mn2CoGaC", "space_group": "P4/mmm", "property": "plasma frequency and Fermi velocity", "method": {"name": "r²SCAN", "program": "The DFT code and BoltzTraP2 26.3.1", "known_error": "In our tests on 28 metals, its plasma frequencies missed the measured ones by 13% in the median and were mostly too high, most of all in the magnets Fe and FeSn, at 1.7 and 2.6 times the measured."}, "notes": ["BoltzTraP2 interpolated the bands from 320 irreducible k-points. The sums over the Fermi surface are at 300 K, without spin–orbit coupling. The plasma frequency is Drude's, unscreened. All electrons are taken to have one mean free path λ, which isn't calculated. Correlations that make electrons heavier are left out.", "These are the figures of the magnetic order that is given, and can change much with that order.", "The remaining notes are on the crystal's structure and ground state.", "r²SCAN puts the magnetic metals Cr, Fe and Co too low in energy beside many of their compounds, so one that has been made can seem unstable, most of all where that element is among its competing phases.", "r²SCAN can give a metal moments that are too large, or that the real one lacks, and can choose the wrong order."], "caution": "The crystal's structure or ground state is in some doubt; see the notes after the results.", "structure": {"cell": {"a": 3.96, "c": 3.76}, "sites": [["Mn", "2e", 0, 0.5, 0.5], ["Co", "1a", 0, 0, 0], ["Ga", "1c", 0.5, 0.5, 0], ["C", "1b", 0, 0, 0.5]], "relaxed_in": "r²SCAN", "starting_structure": "a calculated one from the Alexandria database"}, "values": {"plasma_frequency_eV": 4.03, "rms_fermi_velocity_1e5_m_per_s": 4.11, "resistivity_times_mean_free_path_1e-16_ohm_m2": 13.4, "lowest_plasma_frequency_eV": 3.72, "highest_plasma_frequency_eV": 4.18, "resistivity_times_mean_free_path_along_best_axis_1e-16_ohm_m2": 12.8, "resistivity_times_mean_free_path_along_worst_axis_1e-16_ohm_m2": 14.8, "spin_polarisation_of_current_percent": 11}, "ground_state": {"method": "r²SCAN", "program": "dft", "energy_above_hull_meV_per_atom": 138, "magnetic_order": "ferromagnetic", "kind_of_order_is_decided_in_this_method": false}, "notes_on_the_results": {"notes": ["The plasma frequency is 4.18 eV in the ab plane and 3.72 along c, with a root mean square of 4.03.", "The resistivity times λ is 12.8 × 10⁻¹⁶ Ω m² in the ab plane and 14.8 along c, with a harmonic mean of 13.4.", "The mean plasma frequency is 3.00 eV for the majority spin and 2.70 eV for the minority spin, which add in squares. In these sums the two spins have 0.16 and 0.27 states per eV and atom, with root-mean-square velocities of 5.00 and 3.46 × 10⁵ m/s. With one relaxation time, the current's spin polarisation is 11%, in favour of the majority spin.", "The remaining notes are on the crystal's structure and ground state.", "The magnetic order is undecided, since the lowest states are too close to rank with confidence."]}, "run_times": {"this_property": ["r²SCAN single point with band energies (5 atoms, 1,568 k-points, bands at 128 k-points, spin-polarised): 17 s on 4 vCPUs (AMD EPYC).", "r²SCAN single point with band energies, 2 runs (5 atoms, 1,568 k-points, bands at 320 k-points, spin-polarised): 10 to 12 s each on 16 vCPUs (AMD EPYC).", "BoltzTraP2, band interpolation and Boltzmann transport, 2 runs (5 atoms, 8 bands): 9 s (128 irreducible k-points) and 9 s (320 irreducible k-points) on 4 vCPUs (AMD EPYC).", "Together these used 8.2 vCPU-minutes."]}}